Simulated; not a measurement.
{"formula": "Y4NCl6", "space_group": "Pbam", "property": "relaxed structure and formation energy", "method": {"name": "r²SCAN+rVV10", "program": "dft", "known_error": "On compounds with a large volume per atom in our tests, it missed measured formation enthalpies by 0.06 eV per atom and volumes by 1.7% on average. Its competing phases and elements may have used any of our builds. Put on one zero, their energies agreed within 0.13 meV per atom in nine of ten, but about one magnetic run in fifty ended in another state."}, "notes": ["A learned potential took the relaxation's first steps, and DFT finished it. No distortion of lower symmetry was looked for, except any that an order of spins or orbitals brings, so the crystal may be unstable against one.", "The hull is built from a list of measured and predicted phases of these elements, in the same method. Most of those were relaxed by a learned potential and then loosely by DFT, which in a few left the potential's cell as it was.", "In our tests the cohesive energies of 22 transition metals missed by 0.4 eV per atom on average, and a compound carries its elements' errors in proportion.", "The states at the Fermi level are averaged over about 0.1 eV.", "A label such as Y1 counts that element's sites, in the structure's order.", "The formation energy is relative to hcp Y (ferromagnetic in r²SCAN+rVV10, unlike the real metal; the moments lower that metal by about 40 meV per Y atom), N₂ molecules and Cl₂ molecules.", "Our list of phases has no other structure of this formula, so none was compared.", "Without a U, r²SCAN+rVV10 can turn an insulating oxide or halide with moments into a metal.", "r²SCAN+rVV10 can give a metal moments that are too large, or that the real one lacks, and can choose the wrong order."], "caution": "Some of these results are doubtful; see the notes after them.", "structure": {"cell": {"a": 12.113, "b": 12.676, "c": 3.688}, "sites": [["Y", "4g", 0.1231, 0.1477, 0], ["Y", "4h", 0.1038, 0.921, 0.5], ["N", "2a", 0, 0, 0], ["Cl", "4g", 0.2375, 0.8227, 0], ["Cl", "4h", 0.0118, 0.2627, 0.5], ["Cl", "4h", 0.2347, 0.57, 0.5]], "relaxed_in": "r²SCAN+rVV10", "before_relaxation": {"source": "a guess, made by putting other elements into another crystal's structure, and relaxing or resizing it with learned potentials", "space_group": "Pbam", "cell": {"a": 12.222, "b": 12.731, "c": 3.705}, "sites": [["Y", "4g", 0.1255, 0.1456, 0], ["Y", "4h", 0.1021, 0.9187, 0.5], ["N", "2a", 0, 0, 0], ["Cl", "4g", 0.2303, 0.8174, 0], ["Cl", "4h", 0.018, 0.2627, 0.5], ["Cl", "4h", 0.2347, 0.5659, 0.5]]}}, "values": {"formation_energy_eV_per_atom": -2.357, "energy_above_hull_meV_per_atom": 42, "cohesive_energy_eV_per_atom": 5.09, "band_gap_eV": 0.0, "states_at_fermi_level_per_eV_per_atom": 0.25, "unenhanced_sommerfeld_coefficient_mJ_per_K2_per_mol_of_atoms": 0.58, "density_g_per_cm3": 3.41, "volume_Å3_per_atom": 25.74, "magnetic_order": "ferromagnetic", "kind_of_order_is_decided_in_this_method": false, "net_moment_μB_per_formula_unit": 0.46, "dimensions_of_bonding": 3, "is_polar": false, "nearest_neighbours_Å": {"Y–N": 2.39, "Y–Cl": 2.71}, "neighbours": {"Y1": "1 N at 2.39 Å, 5 Cl (4 at 2.71 and 1 at 2.79 Å) and 4 Y at 3.42 Å [YNCl₅ octahedron, angles 83 to 96°]", "Y2": "2 N at 2.45 Å (98° apart), 4 Cl (2 at 2.72 and 2 at 2.75 Å) and 5 Y (1 at 3.21 and 4 at 3.42 Å) [YN₂Cl₄ octahedron, angles 84 to 98°]", "N": "6 Y (2 at 2.39 and 4 at 2.45 Å)", "Cl1": "3 Y (2 at 2.75 and 1 at 2.79 Å)", "Cl2": "3 Y (2 at 2.71 and 1 at 2.72 Å)", "Cl3": "3 Y (2 at 2.71 and 1 at 2.72 Å)"}, "lowest_mixture_of_other_formulas": [{"formula": "Y2NCl3", "space_group": "Pbcn", "share_of_atoms": 0.545, "formation_energy_eV_per_atom": -2.533, "structure_is_by_analogy": true}, {"formula": "Y2Cl3", "space_group": "C2/m", "share_of_atoms": 0.455, "formation_energy_eV_per_atom": -2.239, "structure_is_from": "the Materials Project"}], "energy_above_that_mixture_meV_per_atom": 42}, "notes_on_the_results": {"notes": ["Through its 1 N and 5 Cl, Y1 shares edges with 6 Y, and corners with 3 Y (Y–N/Cl–Y 136 to 180°). Through its 2 N and 4 Cl, Y2 shares edges with 7 Y, and corners with 4 Y (Y–N/Cl–Y 136 to 180°).", "The magnetic order is undecided, since the lowest states are too close to rank with confidence."]}, "run_times": {"relaxation_and_ground_state": ["The learned potential PET-MAD, first guess at the structure, which DFT may not use (22 atoms): 11 s on 4 vCPUs (AMD EPYC).", "r²SCAN+rVV10 single point, 12 runs: from 8 s (22 atoms, 32 k-points, spin-polarised, light settings) to 37 s (22 atoms, 162 k-points, spin-polarised) on 16 vCPUs, summing to 3.5 min.", "r²SCAN+rVV10 single point (22 atoms, 32 k-points, light settings): 17 s on 4 vCPUs (Intel Xeon).", "r²SCAN+rVV10 relaxation, 4 runs (22 atoms): from 11 s (90 k-points, 4 steps) to 67 s (90 k-points, spin-polarised, 5 steps) on 16 vCPUs, summing to 2.1 min.", "r²SCAN+rVV10 single point with band energies (22 atoms, 162 k-points, bands at 87 k-points, spin-polarised): 95 s on 16 vCPUs (Intel Xeon).", "Together these used 2.0 vCPU-hours."]}}